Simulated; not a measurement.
{"formula": "ZrPtSi", "space_group": "Pnma", "property": "dilute substitutional solute", "of": {"solute": "Y"}, "method": {"name": "r²SCAN supercell, relaxed in a fixed cell and corrected for its strain", "program": "dft", "known_error": "In pure non-magnetic metals, plain r²SCAN missed 22 measured heats of solution by 0.13 eV on average and up to 0.5, 32 changes of volume by 0.6 Å³ and up to 3.8, with transition metals' the worst, and 18 bindings with a vacancy by 0.07 eV and up to 0.2, and all three heats at saturation were 0.3 to 0.7 eV too high; no compound was checked."}, "notes": ["One atom of Y took the place of one of Zr or Pt or Si in a supercell of 48 atoms that repeats every 10.1 Å, and the atoms were relaxed in the fixed cell. Each of three unlike sites was calculated.", "The values leave out spin–orbit coupling."], "values": {"replaces": "Zr", "heat_of_solution_from_its_element_eV": -1.99, "chemical_potential_of_the_replaced_atom_for_that_heat_from_its_element_eV": -2.33, "heat_of_solution_at_saturation_eV": 0.48, "change_of_volume_Å3_per_solute_atom": 5.2}, "structure": {"cell": {"a": 6.629, "b": 3.912, "c": 7.567}, "sites": [["Zr", "4c", 0.024, 0.25, 0.1781], ["Pt", "4c", 0.1453, 0.25, 0.5647], ["Si", "4c", 0.2641, 0.25, 0.8785]], "relaxed_in": "r²SCAN", "starting_structure": "a measured one from the Crystallography Open Database"}, "ground_state": {"method": "r²SCAN", "program": "dft", "energy_above_hull_meV_per_atom": 0, "magnetic_order": "none"}, "notes_on_the_results": {"notes": ["Its heat of solution on Zr is −1.99 eV, counted from hcp Y (space group P6_3/mmc, ferromagnetic in r²SCAN, unlike the real metal; the moments lower that metal by about 40 meV per Y atom), so dissolving it gives off heat. That is for the growth of the host that favours the solute most, with a chemical potential, counted from the element at 0 K, of −2.33 eV for Zr, in equilibrium with solid PtSi from the Materials Project. The heat would be 2.21 eV on Pt and 3.45 eV on Si, in the growth that favours each. So those differences needn't be site preferences. The Y prefers the site of Zr to that of Pt by 4.57 eV where the host is grown poorest in Zr, the site of Zr to that of Pt by 3.82 eV where it is poorest in Pt, and the site of Zr to that of Pt by 2.54 eV where it is poorest in Si. At saturation the heat on Zr is 0.48 eV, with chemical potentials, counted from the elements at 0 K, of −0.96 eV for Y and −0.81 eV for Zr, in equilibrium with solid YPtSi from the Materials Project. The higher the heat at saturation, the less dissolves.", "With the Y on Zr, relaxing moves the nearest atoms: 5 Si by 0.05 Å outwards; 6 Pt by 0.01 Å outwards on average. The Y stays on the site, and as nearest neighbours has 5 Si at 2.83 to 2.88 Å, 6 Pt at 3.00 to 3.11 Å and 2 Zr at 3.37 Å. By the cell's stress and the host's bulk modulus, each atom of Y would swell the crystal by 5.2 Å³, or 32% of a mean atom's volume. For the fixed cell's strain, 0.01 eV has been taken off its energy there. This state has no moments, and no run started with one on the solute.", "On Pt the Y would change the volume by +14.8 Å³, and has 4 Si at 2.64 to 2.71 Å, 2 Pt at 2.90 Å and 6 Zr at 3.04 to 3.14 Å. On Si it would change the volume by +17.0 Å³, and has 4 Pt at 2.63 to 2.69 Å and 5 Zr at 2.92 to 2.98 Å.", "No site between the atoms was calculated. Each cell was relaxed again after the Y had been pushed 0.3 Å off its place, so that no symmetry could hold it. That gained no more than 0.02 eV. A lower form may still have been missed. Zero-point motion and the entropy of vibrations are left out."]}, "run_times": {"this_property": ["Choice of a supercell: 2 s on 16 vCPUs (AMD EPYC).", "r²SCAN single point, 9 runs: from 10 s (12 atoms, 864 k-points) to 2.3 min (48 atoms, 6×6×6 k-mesh) on 16 vCPUs (AMD EPYC), summing to 10 min.", "r²SCAN relaxation in a fixed cell, 9 runs (48 atoms, 3×3×3 k-mesh): from 34 s (4 steps) to 77 s (7 steps) on 16 vCPUs (AMD EPYC), summing to 7.2 min.", "Together these used 4.7 vCPU-hours.", "Its runs, timed or not, include those on the perfect crystal, but not any shared ones behind its elements' energies and its competing phases."]}}